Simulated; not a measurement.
{"formula": "C16H28CoN10O10", "space_group": "P-1", "property": "magnetic ground state among collinear orders", "method": {"name": "r²SCAN+rVV10", "program": "dft", "known_error": "On insulators without a U in our tests, it told rightly whether a magnet has a net moment or is an antiferromagnet in 124 of 135, missed measured ordered moments by 0.4 μB on average, and gave an order to 9 of 22 that really have none. Its competing phases and elements may have used any of our builds. Put on one zero, their energies agreed within 0.13 meV per atom in nine of ten, but about one magnetic run in fifty ended in another state."}, "notes": ["The moments are spins alone, and a site's is that within a sphere whose radius is about 0.4 of its atom's shortest bond.", "Without a U, the gap in r²SCAN+rVV10 of a compound with moments on an open d shell can be several times too narrow."], "caution": "Some of these results are doubtful; see the notes after them.", "structure": {"cell": {"a": 7.48, "b": 8.971, "c": 9.062, "alpha": 95.72, "beta": 107.04, "gamma": 95.85}, "sites": [["Co", "1a", 0, 0, 0], ["C", "2i", 0.0702, 0.8582, 0.3107], ["C", "2i", 0.1411, 0.7916, 0.5823], ["C", "2i", 0.246, 0.0735, 0.3506], ["C", "2i", 0.2566, 0.6649, 0.5982], ["C", "2i", 0.2755, 0.0234, 0.4924], ["C", "2i", 0.4016, 0.6377, 0.7224], ["C", "2i", 0.435, 0.3138, 0.8609], ["C", "2i", 0.4512, 0.6012, 0.228], ["O", "2i", 0.0098, 0.5441, 0.8179], ["O", "2i", 0.1108, 0.2268, 0.057], ["O", "2i", 0.247, 0.9578, 0.9468], ["O", "2i", 0.3083, 0.3762, 0.8972], ["O", "2i", 0.4776, 0.1861, 0.892], ["N", "2i", 0.1173, 0.9696, 0.2377], ["N", "2i", 0.1629, 0.8866, 0.465], ["N", "2i", 0.2128, 0.5412, 0.4886], ["N", "2i", 0.3209, 0.4396, 0.5381], ["N", "2i", 0.4365, 0.498, 0.6796], ["H", "2i", 0.0294, 0.2421, 0.7421], ["H", "2i", -0.0078, 0.7447, 0.55], ["H", "2i", 0.0497, 0.3052, 0.1015], ["H", "2i", 0.0577, 0.4894, 0.2933], ["H", "2i", 0.1291, 0.5038, 0.8415], ["H", "2i", 0.1804, 0.2776, 0.9951], ["H", "2i", 0.1755, 0.8633, 0.6939], ["H", "2i", 0.3042, 0.1781, 0.3232], ["H", "2i", 0.3313, 0.9016, 0.0178], ["H", "2i", 0.3264, 0.0468, 0.9333], ["H", "2i", 0.364, 0.0701, 0.6081], ["H", "2i", 0.3242, 0.5355, 0.1455], ["H", "2i", 0.4088, 0.6806, 0.306], ["H", "2i", 0.4765, 0.703, 0.834]], "relaxed_in": "r²SCAN+rVV10", "starting_structure": "a measured one from the Crystallography Open Database"}, "values": {"magnetic_order": "ferromagnetic", "kind_of_order_is_decided_in_this_method": false, "net_moment_μB_per_formula_unit": 3.0, "magnetisation_T": 0.061, "site_moments_μB": {"Co": 2.61}}, "ground_state": {"method": "r²SCAN+rVV10", "program": "dft", "energy_above_hull_meV_per_atom": 192}, "notes_on_the_results": {"notes": ["Its volume ends 7% smaller than in the measured structure from which it began. The calculation leaves out thermal and zero-point expansion.", "The magnetic order is undecided, since the lowest states are too close to rank with confidence. One of them has opposed spins and no net moment, and the values are for another. The spins lie 7.5 Å or more apart and hardly couple, so they would be paramagnetic at all but the lowest temperatures.", "This is the lowest state found from nine collinear starts. With the full k-points, and relaxed only where that promised a gain, the best other state, in which the share of Co–Co pairs that are opposed is all at 7.48 Å, none at 8.97 Å and none at 9.06 Å, lies within 0.1 meV per Co of it.", "Other spin states of Co were relaxed from the one that is given, of a net 3 μB per Co, with any net moment held. They kept its symmetry, so another distortion could lower them. The state of 1 μB lies 374 meV per Co higher."]}}